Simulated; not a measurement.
{"formula": "K3NbSe4", "space_group": "Pnma", "property": "orbital make-up of the electronic states", "method": {"name": "r²SCAN+rVV10, with Löwdin's projections of the states", "program": "our DFT code", "known_error": "In our tests on 61 crystals, our DFT code and VASP agreed within 0.05 eV on a centre and 1 point on a share nine times in ten, but another choice of orbitals often changes a share by 10 to 60% of itself, and typically moves a centre by 0.1 eV, or by 0.3 for an early metal's d and 0.7 for a metal's p."}, "notes": ["Our DFT code projects the states on free atoms' orbitals, made orthogonal by Löwdin's method, and our own script averages over energy, so counts and shares are approximate.", "A shell's centre is the mean energy of the middle 80% of its filled states, over all its element's atoms, and its marks are the means around their 10% and 90% points. Its count includes its share of the bonds, so a formally empty shell has one too.", "Energies are from the valence-band top, and states are counted down to −17 eV. A shell may have gaps between its marks, so its centre is a mean and needn't be a level. Weight in a distant band can pull a mark far out, and the centre too.", "The shares of the highest filled and the lowest empty state are means over any states that are degenerate with them. Those within 0.3 eV can differ, since a flatter band nearby can outweigh that state.", "The rest of the states lies in shells that aren't named, such as most elements' outer s, or in no orbital, as between the atoms. Most metals' empty p shells aren't projected on, so their neighbours' counts and shares take in part of that weight.", "These states are calculated without spin–orbit coupling, which would split Se 4p.", "The remaining notes are on the crystal's structure and ground state.", "The gap in r²SCAN+rVV10 is typically 20 to 30% too narrow, by our tests."], "structure": {"cell": {"a": 9.597, "b": 11.005, "c": 9.659}, "sites": [["K", "4c", 0.1298, 0.25, 0.0886], ["K", "8d", 0.0562, 0.5457, 0.2923], ["Nb", "4c", 0.2122, 0.25, 0.5156], ["Se", "4c", 0.19, 0.25, 0.7624], ["Se", "4c", 0.4824, 0.25, 0.0848], ["Se", "8d", 0.1657, 0.5698, 0.9479]], "relaxed_in": "r²SCAN+rVV10", "starting_structure": "a calculated one from the Materials Project"}, "values": {"filled_shells": {"K 3p": {"electrons_per_atom": 6.0, "centre_eV": -13.27, "lower_mark_eV": -13.5, "upper_mark_eV": -13.1}, "Nb 4d": {"electrons_per_atom": 4.0, "centre_eV": null, "lower_mark_eV": null, "upper_mark_eV": -1.6}, "Se 4p": {"electrons_per_atom": 4.8, "centre_eV": -1.52, "lower_mark_eV": -2.6, "upper_mark_eV": -0.4}}, "shares_within_0.3_eV_of_the_valence_band_top_percent": {"Se 4p": 96, "Nb 4d": 1, "the rest": 2}, "shares_within_0.3_eV_of_the_conduction_band_bottom_percent": {"Nb 4d": 62, "Se 4p": 25, "the rest": 12}, "shares_of_the_highest_filled_state_percent": {"Se 4p": 98, "Nb 4d": 1, "the rest": 1}, "shares_of_the_lowest_empty_state_percent": {"Nb 4d": 66, "Se 4p": 19, "the rest": 15}}, "ground_state": {"method": "r²SCAN+rVV10", "program": "our DFT code", "energy_above_hull_meV_per_atom": 0, "magnetic_order": "none"}, "notes_on_the_results": {"notes": ["Part of Nb 4d lies far down, among the s bands, which pull its lower mark down to −6.6 eV, and can pull its centre too, which comes out at −2.20 eV, so neither is given as a value.", "The highest energy at which K 3p holds most of the states is −13.06 eV, and the next band begins 0.95 eV above that."]}, "run_times": {"this_property": ["Our DFT code, r²SCAN+rVV10 single point with density of states (32 atoms, 3×3×3 k-mesh, 180-point k-mesh for the density of states): 2.1 min on 16 vCPUs (AMD EPYC)."]}}